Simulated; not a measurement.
{"formula": "Au6ZnSn", "space_group": "C2/m", "property": "band gap", "method": {"name": "HSE06, without phonons or spin–orbit coupling", "program": "dft", "known_error": "In our tests HSE06 closed several narrow gaps, of up to 0.3 eV, and an optical one of 0.75 eV. A zero can also be false where the real crystal has a lower symmetry."}, "structure": {"cell": {"a": 7.378, "b": 7.099, "c": 6.59, "beta": 121.7}, "sites": [["Au", "4i", 0.2782, 0, 0.4737], ["Au", "8j", 0.1053, 0.2183, 0.7517], ["Zn", "2a", 0, 0, 0], ["Sn", "2b", 0, 0.5, 0]], "relaxed_in": "r²SCAN", "starting_structure": "a calculated one from the Alexandria database"}, "values": {"band_gap_eV": 0.0, "band_gap_with_spin_orbit_eV": null}, "ground_state": {"method": "r²SCAN", "program": "dft", "energy_above_hull_meV_per_atom": 62, "band_gap_eV": 0.0, "band_gap_with_spin_orbit_eV": 0.0, "magnetic_order": "none"}, "notes_on_the_results": {"notes": ["HSE06 with spin–orbit coupling wasn't run, since so plain a metal would have no gap with it either."]}, "run_times": {"this_property": ["HSE06 single point with band energies (8 atoms, 112 k-points, bands at 10 k-points): 33 s on 16 vCPUs (AMD EPYC)."]}}